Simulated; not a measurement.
{"formula": "CuInGeSe4", "space_group": "I-4", "property": "effective masses", "method": {"name": "r²SCAN+rVV10 without spin–orbit coupling or phonons, as the bare bands' conductivity masses, averaged over each edge's carriers at 300 K", "program": "The DFT code and BoltzTraP2 26.3.1", "known_error": "In our tests against HSE06 with spin–orbit coupling, r²SCAN's mean masses were 8% off for the electrons of 12 semiconductors and 13% off for the holes of nine, which were mostly too light."}, "notes": ["A carrier's mass is the harmonic mean over directions.", "The distance to the next band is the least at one k-point, among the states within 0.1 eV of the edge.", "Spin–orbit coupling on its heavy atoms can change the masses markedly.", "Spin–orbit coupling splits a degenerate valence top, and can make the holes' density-of-states mass lighter.", "The remaining notes are on the crystal's structure and ground state.", "r²SCAN+rVV10 puts Cu's and Ag's filled d levels too high, so such a compound's gap is typically 0.6 to 1.1 eV too narrow, and can close."], "values": {"electron_mass_mₑ": 0.17, "electron_masses_by_direction_mₑ": {"in the ab plane": 0.14, "along c": 0.27}, "electron_density_of_states_mass_mₑ": 0.17, "effective_density_of_conduction_states_at_300_K_per_cm3": 1.7e+18, "conduction_bottom_at": "Γ", "distance_to_the_next_conduction_band_eV": 0.93, "hole_mass_mₑ": 0.8, "hole_masses_by_direction_mₑ": {"in the ab plane": 0.74, "along c": 0.95}, "hole_density_of_states_mass_mₑ": 1.6, "effective_density_of_valence_states_at_300_K_per_cm3": 4.9e+19, "valence_top_at": "Γ", "distance_to_the_next_valence_band_eV": 0.0}, "structure": {"cell": {"a": 5.744, "c": 10.655}, "sites": [["Cu", "2a", 0, 0, 0], ["In", "2b", 0, 0, 0.5], ["Ge", "2c", 0, 0.5, 0.25], ["Se", "8g", 0.2372, 0.232, 0.137]], "relaxed_in": "r²SCAN+rVV10", "starting_structure": "a calculated one from the Materials Project"}, "ground_state": {"method": "r²SCAN+rVV10", "program": "dft", "energy_above_hull_meV_per_atom": 0, "magnetic_order": "none"}, "notes_on_the_results": {"notes": ["Two bands meet at the valence top."]}, "run_times": {"this_property": ["r²SCAN+rVV10 single point with band energies (7 atoms, 4×4×4 k-mesh, bands at 48 k-points): 12 s on 4 vCPUs (AMD EPYC).", "r²SCAN+rVV10 single point with band energies, 5 runs (7 atoms, 4×4×4 k-mesh): from 8 s (bands at 134 k-points) to 17 s (bands at 280 k-points) on 16 vCPUs (AMD EPYC), summing to 57 s.", "BoltzTraP2, band interpolation and Boltzmann transport (7 atoms, 4 bands, 701 irreducible k-points): 41 s on 4 vCPUs (AMD EPYC).", "Together these used 19 vCPU-minutes."]}}